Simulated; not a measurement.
{"formula": "La6As2P3Se", "space_group": "C2/m", "property": "Bader charges", "method": {"name": "r²SCAN+rVV10, with Bader's analysis of the density", "program": "our DFT code", "known_error": "In our tests on over 100 crystals, our DFT code's and VASP's mean charges of an element differed by 0.01 e in the median, and by about 0.3 e at most, in perchlorates, where our DFT code's match a calculation with all the electrons."}, "notes": ["A Bader charge is not an oxidation state: in a salt it's usually smaller, and in an alloy it also counts how the atoms share the space.", "Our own script averages the atoms' charges, and gives any maximum of the density on a bond between two like atoms of a non-metal or metalloid to those atoms.", "Electrons between the atoms, as in an electride, count as an atom's unless the density has a maximum there."], "values": {"mean_charges_e": {"La": 1.68, "As": -1.7, "P": -1.77, "Se": -1.38}, "mean_basin_volumes_Å3": {"La": 22.7, "As": 35.2, "P": 33.0, "Se": 33.7}}, "structure": {"cell": {"a": 18.787, "b": 4.306, "c": 8.627, "beta": 103.37}, "sites": [["La", "4i", 0.166, 0, 0.086], ["La", "4i", 0.1699, 0, 0.5813], ["La", "4i", 0.4986, 0, 0.7593], ["As", "4i", 0.3346, 0, 0.1689], ["P", "2a", 0, 0, 0], ["P", "4i", 0.3345, 0, 0.6661], ["Se", "2c", 0, 0, 0.5]], "relaxed_in": "r²SCAN+rVV10", "starting_structure": "a calculated one from the Alexandria database"}, "ground_state": {"method": "r²SCAN+rVV10", "program": "our DFT code", "energy_above_hull_meV_per_atom": 4, "magnetic_order": "none"}, "run_times": {"this_property": ["Our DFT code, r²SCAN+rVV10 single point with Bader charges (12 atoms, 288 k-points): 25 s on 16 vCPUs (AMD EPYC)."]}}